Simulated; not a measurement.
{"formula": "HgC4N2H4Cl2", "space_group": "C2/m", "property": "lattice thermal conductivity", "of": {"temperature_K": 300}, "method": {"name": "the phonons' Boltzmann equation with three-phonon, four-phonon and isotope scattering, and wave-like tunnelling between branches, on forces from r²SCAN+rVV10", "program": "The DFT code, phono3py 4.13 and FourPhonon 1.3, with our own scripts for the force constants", "known_error": "In our tests near 300 K, some in PBEsol, crystals that were too anharmonic for this method or had imaginary modes came out at 0.3 to 4 times the measured value."}, "notes": ["Wavevectors q are in the reciprocal axes of the conventional cell.", "The values leave out spin–orbit coupling.", "The remaining notes are on the crystal's structure and ground state.", "The gap in r²SCAN+rVV10 is typically 20 to 30% too narrow, by our tests."], "caution": "Some of these results are doubtful; see the notes after them.", "structure": {"cell": {"a": 11.702, "b": 7.568, "c": 3.786, "beta": 94.99}, "sites": [["Hg", "2a", 0, 0, 0], ["C", "8j", 0.0904, 0.4083, 0.9047], ["N", "4g", 0, 0.3185, 0], ["H", "8j", 0.1629, 0.3335, 0.8249], ["Cl", "4i", 0.1631, 0, 0.5436]], "relaxed_in": "r²SCAN+rVV10", "starting_structure": "a measured one from the Crystallography Open Database"}, "values": {"conductivity_W_per_m_K": null}, "ground_state": {"method": "r²SCAN+rVV10", "program": "dft", "energy_above_hull_meV_per_atom": 259, "magnetic_order": "none"}, "notes_on_the_results": {"notes": ["The conductivity isn't settled, since the calculation gives its phonons a mean width of 16.6% of their frequencies, counting none as over 100%, which is too wide for the method, whose limit is 8%. That width may be the method's error, since the crystal has stiff bonds, with phonons up to 3190 cm⁻¹, and where such bonds swing, as in a molecular ion, this method can overstate four-phonon scattering. Without four-phonon scattering, whose calculated rates are unsure once they are so high, the mean width would be 4.8%. The fitted force constants give no imaginary phonon.", "Much of the heat would pass by tunnelling between modes, which this method overestimates in a crystal of weakly bound layers, chains or molecules. The solution itself came to 1.37 W/(m K), as a mean over directions. That and the figures below may be far off, and count as no values. In our tests, crystals that were too anharmonic mostly came out at 0.4 to 0.9 times their measured conductivities, but CuI at 4 times. The force constants were fitted to the forces in 108 randomly displaced supercells, with Born charges found by perturbation theory with r²SCAN.", "By direction, the solution came to 1.34 W/(m K) along a, 1.89 along b and 0.96 along c, and its principal values are 0.58, 1.64 and 1.89. The lowest lies 32° from the normal to a and b. The lowest isn't settled, since much of it is tunnelling between modes, which this method overestimates across weakly bound layers or chains.", "The heat capacity is 1.58 MJ/(m³ K). In displacements as large as classical thermal motion's, the cubic forces are 13% of the harmonic ones. The strongest bonds set that figure, which says little of a loosely held atom. Over all the modes, most of which carry little heat, the phonons' widths are on average 16.6% of their frequencies, and would be 4.8% without four-phonon scattering. Four-phonon collisions make 27% of the scattering of those that carry the heat.", "Half of the heat is carried by phonons below 38 cm⁻¹, and nine tenths below 138, in a spectrum that reaches 3190 and whose widest gap runs from 1620 to 3177. Half is carried by free paths of over 5.1 nm, in modes that hold 2.8% of the heat capacity. Half is carried by phonons that are faster than 2.1 km/s, and half by those that live longer than 2.8 ps. These medians follow whichever modes still carry the heat, so more scattering can raise them.", "By frequency, in steps of 20 cm⁻¹ from zero, the shares of the heat are 16, 36, 21, 7, 2, 3, 4, 3 and 4%, with 3% above 180. By branch, counted from the lowest at each wavevector, the first 6 carry 19, 35, 24, 4, 1 and 1%, and the other 33 together 17%.", "These are the 8 modes with the largest shares of the heat on this mesh of 546 wavevectors, each with its number of equivalent wavevectors, its frequency, speed and lifetime, and their joint share: branch 1 at q = (0, 0, 1/13), ×2, 4 cm⁻¹, 2.0 km/s, 36 ps, 2.8%; branch 3 at q = (0, 0, 1/13), ×2, 21 cm⁻¹, 3.0 km/s, 14 ps, 2.5%; branch 2 at q = (0, 1/7, 0), ×2, 10 cm⁻¹, 1.6 km/s, 58 ps, 2.5%; branch 3 at q = (1/3, 0, 0), ×2, 29 cm⁻¹, 2.8 km/s, 7.5 ps, 1.7%; branch 1 at q = (1/3, 0, 0), ×2, 12 cm⁻¹, 1.4 km/s, 28 ps, 1.6%; branch 2 at q = (0, 1/7, 1/13), ×4, 21 cm⁻¹, 2.3 km/s, 8.7 ps, 1.5%; branch 3 at q = (0, 1/7, 1/13), ×4, 26 cm⁻¹, 3.4 km/s, 3.9 ps, 1.4%; branch 3 at q = (1/3, 1/7, 0), ×4, 32 cm⁻¹, 2.6 km/s, 4.8 ps, 1.3%. The modes nearest Γ also stand for the longer waves that the mesh misses, so their shares, and those of the lowest frequencies, depend on the mesh. The four-phonon rates are sampled at random, so the lifetime and share of a mode that is scattered mostly that way can be far off.", "It would be 34% higher without four-phonon scattering, the same with one isotope of each element, and 1% higher by relaxation times. Tunnelling between modes gives 44% of it, or 0.60 W/(m K), which is left out of the shares of the heat above. Our own correction for the longest sound waves, which phono3py's mesh samples poorly, gives 6% of the conductivity. In grains of 100 nm, whose walls scatter every phonon, it is 1.29 W/(m K), or 94% as much. That includes 0.60 W/(m K) of tunnelling, which was calculated again with the walls' scattering added to the modes' widths. Of the heat in those grains, tunnelling aside, half is carried below 40 cm⁻¹ and nine tenths below 144, and the lowest three branches carry 75%. Tunnelling isn't calculated again for the mean values without four-phonon scattering and with one isotope of each element, but is held at 0.60 W/(m K).", "By the fitted force constants, the lowest optical mode at Γ is 59 cm⁻¹, moving the atoms mostly along c, with 40% of its kinetic energy on C, 33% on Hg and 21% on N; and the lowest mode of the waves that double the cell, at q = (1/2, 1/2, 0), is 19 cm⁻¹, moving the atoms mostly along c, with 77% of its kinetic energy on Hg and 18% on Cl. Under 40 cm⁻¹ the fit can be off by tens of cm⁻¹, and can hide a weak instability. A mode can be low because its atoms are heavy, so these shares needn't show which atom is held most loosely.", "At 300 K its phonons are strongly damped. Heat then also shifts their frequencies, which is left out, and can change the value by a third or more. The widths and the four-phonon share may be too high, and the conductivity too low, since the crystal has stiff bonds, with phonons up to 3190 cm⁻¹, and where such bonds swing, as in a molecular ion, this method can overstate four-phonon scattering. Hydrogen's zero-point motion is large, and its effect on the force constants is left out. In our test, r²SCAN gave LiH 1.5 times its measured conductivity, and NaH 3 times a pressed pellet's.", "In its harmonic spectrum, by frozen waves, a mode at Γ or on the zone's boundary is too soft, beside the calculation's noise, to be sure of its frequency or that it's real.", "The remaining notes are on the crystal's structure and ground state.", "Its volume ends 6% smaller than in the measured structure from which it began. The calculation leaves out thermal and zero-point expansion.", "Learned potentials relaxed some other structures of this formula and put them higher, and DFT didn't calculate them, so one may still be lower."]}, "run_times": {"this_property": ["Drawing of randomly displaced supercells: 2 s on 4 vCPUs (Intel Xeon).", "r²SCAN+rVV10 single point, 80 runs: from 5 s (65 atoms, 4 k-points) to 11 s (65 atoms, 2×2×2 k-mesh) on 16 vCPUs (AMD EPYC), summing to 11 min.", "r²SCAN+rVV10 single point, 32 runs: from 9 s to 12 s (both of those: 39 atoms, 2×2×2 k-mesh) on 4 vCPUs (AMD EPYC), summing to 5.8 min.", "r²SCAN DFPT permittivity and Born charges with their ground state (13 atoms, 96 k-points, further k-points of its own for the field's response): 8 s on 16 vCPUs (AMD EPYC).", "phono3py and FourPhonon, phonon Boltzmann transport with three-phonon scattering and randomly sampled four-phonon processes, after a fit of force constants to given forces (13 atoms, 546 three-phonon q-points): 4.0 min on 16 vCPUs (AMD EPYC).", "Together these used 4.3 vCPU-hours."]}}